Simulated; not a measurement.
{"formula": "Y3O4Br", "space_group": "Cmcm", "property": "point defect", "of": {"defect": "interstitial O"}, "method": {"name": "r²SCAN supercell at one k-point, searched from several starting structures in PBEsol, corrected for its size, and set against HSE06's band edges", "program": "VASP 6.6.1, with our DFT code for the band edges and the permittivity, and pydefect 0.10.1 for the correction"}, "notes": ["Charges from +2 to −2 were calculated, in a supercell of 80 atoms whose images lie 11.6 Å apart. There, at one mean-value k-point, away from Γ, VASP relaxed 16 defect structures with PBEsol, and then, with r²SCAN, the best at each charge that the defect held. A relaxation stops, often at its first step in the second functional, once it is predicted to gain under 4 meV more in the first or 8 meV in the second, and that gain is counted. One that runs out of steps may have up to 50 meV left. The size correction (after Kumagai and Oba) uses a static permittivity of 9.4 to 15.0 by axis.", "The remaining notes are on the crystal's structure and ground state.", "The gap in r²SCAN is typically 20 to 30% too narrow, by our tests."], "caution": "Some of these results are doubtful; see the notes after them.", "values": {"host_band_gap_eV": 5.77, "stable_charges": [0, -2], "further_charges_may_be_stable": true, "transition_levels": [{"charges": "0/-2", "above_valence_band_eV": 2.84, "below_conduction_band_eV": 2.94}], "formation_energy_with_fermi_level_at_valence_band_top_eV": {"0": 2.26, "-1": 5.19, "-2": 7.93}, "formation_energy_with_fermi_level_in_mid_gap_eV": 2.16, "growth_for_these_energies": {"favours_the_defect": "most", "chemical_potentials_from_elements_at_0_K_eV": {"O": -2.13}, "in_equilibrium_with": ["Br₂ gas at 1000 K and 1 bar", "solid Y₂O₃ from the Materials Project", "solid YOBr from the Materials Project"]}, "opposite_growth": {"chemical_potentials_from_elements_at_0_K_eV": {"O": -6.45}, "in_equilibrium_with": ["elemental Y", "solid Y₂O₃ from the Materials Project"], "adds_to_formation_energy_eV": 4.32}, "capture_of_a_carrier": {"charge_before": -1, "captures": "hole", "zero_phonon_line_eV": 2.93, "relaxation_energy_eV": 2.49, "mean_phonon_energy_meV": null, "huang_rhys_factor": null, "classical_barrier_to_nonradiative_capture_eV": null, "emission_peak_if_radiative_eV": null, "emission_width_at_300_K_eV": null}}, "structure": {"cell": {"a": 4.064, "b": 11.721, "c": 11.616}, "sites": [["Y", "4c", 0, 0.3819, 0.25], ["Y", "8f", 0, 0.3141, 0.603], ["O", "4c", 0, 0.5666, 0.25], ["O", "4c", 0, 0.809, 0.25], ["O", "8f", 0, 0.27, 0.0896], ["Br", "4a", 0, 0, 0]], "relaxed_in": "r²SCAN", "starting_structure": "a calculated one from the Materials Project"}, "ground_state": {"method": "r²SCAN", "program": "our DFT code", "energy_above_hull_meV_per_atom": 0, "magnetic_order": "none"}, "notes_on_the_results": {"notes": ["Aligned by the mean electrostatic potential, HSE06's valence-band top lies 0.73 eV below r²SCAN's, and its conduction-band bottom 0.09 eV above r²SCAN's, whose gap is 4.95 eV with the supercell's settings. Unless it is said below, a deep level stays put while those edges move, so its depth changes by that edge's shift.", "The level (0/−2) takes more than one electron at once, but there the charge −1 lies 0.09 eV higher, so near that a negative U isn't shown.", "At a charge of −2, it has 3 Y at 2.22 to 2.28 Å, and 2 Br atoms have moved 0.7 Å away from it. At a charge of 0, it has 1 O at 1.53 Å, and one O atom has moved 0.8 Å away from it. At a charge of +2, it has 1 O at 1.43 Å.", "From its element at 0 K, whatever else that would form, it costs 2.13 eV less.", "At a charge of −1 the defect can capture a hole from the valence-band top, which frees 2.93 eV. The atoms then rearrange, by 25.9 amu^½ Å in mass-weighted distance, and give 2.49 eV to phonons, so the emission peaks at 0.44 eV. Of that relaxation, 0.29 eV is the correction for the cell's size, mostly for the ions' polarisation beyond it. The motion and its forces are only those within the cell. An atom moves by 1.5 Å or more, so that distance is too long if a like site lies nearer. By the forces that set off that motion, the phonons' mean energy is 14 meV, and so the Huang–Rhys factor is 180. That makes the band 0.44 eV wide at half its height in the cold, and 0.86 eV at 300 K. The two states' parabolas cross 0.02 eV up, which is the classical barrier to capture without light. Any error in HSE06's gap passes into these energies. This capture is at the level (0/−1), 2.93 eV above the valence-band top and 2.84 eV below the conduction-band bottom. That isn't among the levels above, since the state at a charge of −1 misses being stable by 0.09 eV where it comes nearest. In that state, with one unpaired electron and 72% of the atoms' spin on one O, it has 3 Y at 2.37 to 2.54 Å, 2 Br at 2.59 Å and 2 O at 2.78 to 2.81 Å. One pair of parabolas doesn't describe so long a move, so the phonons' energy, the Huang–Rhys factor and the barrier can't be trusted. By these energies so much of what the capture frees goes to phonons that it would hardly give light, so its peak and width are only for information. The hole is taken from its band's edge, though by this method it first traps itself in this crystal, by 0.57 eV, which would lower the zero-phonon line by as much. In our tests in GaN, this method's emission peaks were 0.15 to 0.9 eV too low.", "The energy at a charge of +2 turns on whether one of its orbitals shifts with a band edge from r²SCAN to HSE06, so neither that nor its levels are settled. Whether a charge more positive than 0 is stable isn't known, since that turns on an energy that this method can't give.", "These numbers aren't settled, and are only for information. With the Fermi level at the valence-band top, the formation energy came out at 2.11 eV at a charge of +2 and 2.24 eV at +1. Counted from the valence-band top, the runs put the level (+2/0) at 0.07 eV.", "Br₂ and O₂ are taken as no richer than at 1000 K and 1 bar, and all else is at 0 K. With the Fermi level less than 1.81 eV below the conduction-band bottom its energy is below zero, so it would form until it had pushed the Fermi level back.", "Each charge's spin was chosen at a k-point that splits degenerate levels, and in PBEsol unless another came close there, so a higher one may be the true one. Only its likeliest places were calculated, so a lower one may have been missed. Only the nearest neighbours are listed, so longer bonds may be left out. HSE06 often makes so wide a gap too narrow, by a few tenths of an eV or, in the widest, by over 2 eV, so levels may lie further from one edge or both than is given, and one just inside the true gap may be missed. The edges' error also passes into the formation energies of charged states, and of those with a shallow or localised carrier."], "on_the_method": {"known_error": "This sort of defect wasn't checked systematically, but donors' levels deeper than 0.1 eV were 0.4 eV from measured ones on average, and anion vacancies' 0.6 eV; formation energies were 0.5 eV off for Schottky and Frenkel pairs, nearly all in halides, and a like calculation of neutral oxygen vacancies was 0.8 eV off."}}, "run_times": {"this_property": ["Our DFT code, r²SCAN single point (16 atoms, 40 k-points): 7 s on 4 vCPUs (Intel Xeon 6975P-C).", "Our DFT code, HSE06 single point with band energies (16 atoms, 24 k-points, bands at 1 k-point): 62 s on 16 vCPUs (AMD EPYC).", "Our DFT code, r²SCAN single point with band energies (16 atoms, 96 k-points, bands at 4 k-points): 12 s on 4 vCPUs (AMD EPYC).", "Our DFT code, r²SCAN DFPT Γ-point phonons, permittivity and Born charges with their ground state (16 atoms, 40 k-points, further k-points of its own for the field's response): 46 s on 16 vCPUs (AMD EPYC).", "pydefect, finite-size charge corrections, 16 runs: 2 to 3 s each on 4 vCPUs (AMD EPYC), summing to 44 s.", "Its runs, timed or not, include those on the perfect crystal, and any on an element, but not those behind its hull of competing phases."]}}